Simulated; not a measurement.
{"film": "amorphous In–Ga oxide (In:Ga = 1:5)", "defect": "one added H", "method": "Plane-wave PAW DFT in VASP 6.6.1, with the potentials In_d, Ga_d_GW, Zn, O and H, at 450 eV, in a periodic amorphous cell of about 72 metal atoms, made self-consistent at the one k-point (¼, ¼, ¼). Each run begins with a rough one in PBEsol, which in a charged cell gives a BRMIX warning, as it starts from neutral atoms. Every run is a single point at a structure that r²SCAN relaxed in our DFT code, in a cell that a learned potential had quenched. A defect's structure is a minimum from a search about one site. It needn't be the lowest there, nor its charge the stable one. The cell has one defect for about 100 O, and a uniform background cancels any charge. Its O are matched to the perfect film's by the least movement, which also names any vacant site, and a distance from the defect is from the nearest of that site and its H. r²SCAN and LAK are meta-GGAs, and HSE06 is a screened hybrid. A shift is a core electron's binding energy, as XPS sees it, less its element's mean in the perfect cell. An initial-state shift has no hole, and is that of the depth of r²SCAN's 1s level, for the metals too. A shift with the hole comes from the cost in total energy of taking an electron from one atom's O 1s, In 3d, Ga 2p or Zn 2p shell and out of the cell, while the valence electrons relax, without spin, and the atoms and the other core electrons are held. That cost less the 1s level's depth is set against its mean over eight O, or two atoms of that metal, drawn at random from the perfect cell, and the difference is added to the initial-state shift. A defect's cell is aligned with the perfect one on the levels of the half of the atoms that lie furthest from the defect. The atoms described are any hydroxyl's O, the nearest metal to any H on metal and, where electrons are trapped, the nearby metal or pair of metals whose spheres gain most s electrons in r²SCAN. Beside an H, those must also match the metals that hold the electrons in our DFT code. If that leaves no O or no metal, the most changed one is added, which is that within 4 Å whose 1s level the defect moves most, up or down. In, Ga and Zn count as bonded to O within 2.65, 2.35 and 2.5 Å, and to H within 2.45, 2.2 and 2.25, and H to O within 1.3.", "film's_making": "The film is modelled by 8 cubic, periodic and stoichiometric cells of 180 atoms, with no surface and no hydrogen of their own. A learned potential cooled each from a melt, at 10 K/ps from 1,900 to 700 K, at no pressure. r²SCAN relaxed the cells to zero pressure, though a cube keeps a shear stress of about 1 GPa, and aged them: it put a vacancy (neutral, and +2) or a proton at each O, or a hydride beside each metal atom, relaxed, undid that and relaxed again, and kept any form that was over 0.04 eV lower with no O–O or metal–metal bond. A wider search can still find lower ones. A sputtered or ALD film isn't made so, and its structure may differ.", "known_errors": "An initial-state shift can have the wrong sign beside a defect: in our first 450 or so defects, r²SCAN's hole added 0.4 to 1.0 eV at a hydroxyl, and took 0.3 to 1.0 eV from a metal with trapped electrons, 0.2 ± 0.1 from a hydride's metal and 0.1 ± 0.2 from an O beside a vacancy. Beside a charged defect that was alone, with no free carriers, the shifts would be roughly 0.2 eV higher for each positive charge and lower for each negative one, which can be 100% of them, and that isn't added. The few drawn atoms leave the zero of the shifts with a hole unsure by about 0.04 eV, or 8% of a shift of 0.5 eV. In five defects' cells, a cutoff of 600 eV or four k-points moved r²SCAN's shifts by at most 0.01 eV, or 2% of their mean size. Between gases, such shifts were within about 5% of those of PySCF with all electrons, though each metal had only two or three gases. No larger cell was tried, and no second code has repeated a film.", "lab_check": "Against hydroxyls' measured O 1s shifts in eight crystalline hydroxides and oxyhydroxides, r²SCAN's were 14% (0.16 eV) off on average, mostly too small, which passes our bar of 25%. LAK's and HSE06's were 12% off. In amorphous InGaZnO₄, ZnGa₂O₄ and ZnAl₂O₄, seven separations of O 1s from a metal's line, less the same in that metal's own oxide, were 92% (0.23 eV) off in r²SCAN, which misses that bar, though the sources themselves scatter by 0.1 to 0.3 eV. The shifts of metal–metal bonds in GaSe and InSe had the right sign and were 33% too small, but are too few for a test. No shift at a vacancy or a hydride was checked.", "series": "XPS shifts: added H atoms in amorphous In–Ga oxide (In:Ga = 1:5)", "cell": {"name": "cell 8, site 131", "atoms_with_no_defect": "In12 Ga60 O108", "side_Å": 12.98, "film's_density_g/cm³": 5.5}, "charge": "−1", "hydrogen_is": "H on metal", "atoms_within_4_Å_of_the_defect_or_described_below,_by_their_numbers_in_this_cell,_xyz_in_Å": "H 180: 0.00 0.00 0.00; Ga 42: 0.82 0.15 -1.27; O 110: -0.96 -1.21 1.56; In 10: -2.07 -0.98 -0.19; Ga 14: 0.79 -0.63 2.12; O 136: -0.21 1.09 2.35; O 98: -2.15 0.96 -1.26; O 131: 0.39 1.62 -2.26; O 73: 2.63 0.04 -1.02; O 117: 0.98 -1.15 -2.61; O 87: -0.59 -2.84 -0.84; O 88: 2.55 0.11 2.00; O 139: 1.41 -2.47 1.60; O 94: -3.09 0.61 1.18; O 171: 1.58 3.03 -0.03; Ga 37: -2.73 2.11 0.06; Ga 32: -1.94 0.59 2.80; Ga 70: 3.51 0.62 0.52; In 1: 0.09 3.12 1.79; Ga 50: -0.23 -2.56 -2.64; Ga 48: 1.22 3.22 -1.78; O 137: -3.03 -1.36 -2.07; Ga 61: 0.74 -3.85 0.49; O 129: -1.86 3.36 1.06", "about_this_form": ["This form came from a search for H on metal, which usually isn't the lowest at this charge: in r²SCAN a hydroxyl beside a metal–metal bond is often lower.", "The film doesn't go back once this defect is undone, so its changes include a lasting rearrangement."], "atoms": [{"line": "O 1s of atom 110", "is": "the most changed O within 4 Å", "neighbours_(and_how_many_O_each_metal_has)": "Ga at 1.92 Å (5 O), In at 2.05 Å (6 O), In at 2.08 Å (6 O); H at 2.19 Å", "from_the_defect_Å": 2.19, "in_the_perfect_film": "Ga at 1.81 Å (4 O), Ga at 1.98 Å (5 O), In at 2.13 Å (5 O)", "moved_from_there_Å": 1.63, "initial-state_shift_in_r²SCAN_eV": -0.39, "of_which_the_change_from_the_perfect_film_eV": -0.66, "shift_with_the_hole_eV": {"r²SCAN": -0.65, "LAK": -0.71, "HSE06": -0.64}}, {"line": "Ga 2p of atom 42", "is": "the nearest metal to an H on metal", "neighbours": "O at 1.83, 1.83 and 1.88 Å; H at 1.52 Å; nearest metal Ga at 2.78 Å", "from_the_defect_Å": 1.52, "in_the_perfect_film": "O at 1.81, 1.83, 1.83 and 1.88 Å; nearest metal Ga at 2.79 Å", "moved_from_there_Å": 0.22, "initial-state_shift_in_r²SCAN_eV": 0.2, "of_which_the_change_from_the_perfect_film_eV": 0.12, "shift_with_the_hole_eV": {"r²SCAN": 0.07, "LAK": 0.04, "HSE06": 0.05}}], "other_atoms_within_4_Å": {"columns": "the atom (and its neighbours), its distance from the defect in Å, its initial-state shift in r²SCAN, and the change in that from the perfect film, in eV", "rows": ["In 10 (6 O and 1 H, was 5 O) 2.30 0.05 -0.14", "Ga 14 (5 O) 2.34 -0.13 -0.19", "O 136 (InGa2) 2.60 -0.53 -0.21", "O 98 (InGa2) 2.68 -0.10 -0.05", "O 131 (Ga3) 2.81 0.28 -0.06", "O 73 (Ga3) 2.83 0.01 -0.08", "O 117 (Ga3) 3.02 0.50 -0.01", "O 87 (In2Ga2, was InGa2) 3.03 -0.25 0.16", "O 88 (InGa2) 3.25 -0.23 -0.05", "O 139 (Ga3) 3.26 -0.42 -0.33", "O 94 (In2Ga2) 3.36 0.37 -0.26", "O 171 (InGa2) 3.42 -0.08 -0.08", "Ga 37 (4 O) 3.45 0.10 -0.15", "Ga 32 (4 O) 3.46 -0.32 -0.18", "Ga 70 (4 O) 3.60 -0.12 -0.10", "In 1 (6 O) 3.60 -0.66 -0.08", "Ga 50 (4 O) 3.68 0.22 -0.03", "Ga 48 (4 O) 3.87 -0.12 -0.14", "O 137 (InGa2) 3.91 -0.25 -0.56", "Ga 61 (6 O) 3.95 0.06 0.09", "O 129 (In2Ga) 3.99 -0.33 -0.04"]}, "initial-state_shifts_in_r²SCAN_of_the_cell's_108_O": {"mean_change_from_the_perfect_film_of_the_13_within_4_Å_eV": -0.17, "greatest_eV": {"here": 0.82, "at_the_same_sites_in_the_perfect_film": 0.89}, "number_over_+0.8_eV": {"here": 1, "at_the_same_sites_in_the_perfect_film": 1}}, "rough_addition_to_the_shifts_beside_the_defect_if_it_were_alone,_with_no_background_or_free_carriers,_as_a_point_charge_in_the_film's_calculated_static_permittivity_eV": -0.22, "mean_seconds_for_one_hole_on_16_vCPUs,_with_the_last_two_starting_from_r²SCAN's_orbitals": {"the start in PBEsol": 224, "r²SCAN": 381, "LAK": 416, "HSE06": 2642}, "run_times": ["r²SCAN ground state, with core levels and field gradients, in VASP, 2 runs (180 to 181 atoms): 598 to 735 s each on 16 vCPUs (Intel Xeon).", "single points with a core hole in r²SCAN, then LAK, then HSE06, in VASP, 2 runs (181 atoms): 3,344 to 3,984 s each on 16 vCPUs (Intel Xeon).", "LAK ground state, with core levels and field gradients, in VASP (181 atoms): 866 s on 16 vCPUs (AMD EPYC).", "HSE06 ground state, with core levels and field gradients, in VASP (181 atoms): 3,298 s on 16 vCPUs (Intel Xeon)."]}